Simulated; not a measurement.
{"formula": "C16H6O10V2", "space_group": "I4_122", "property": "refractive index and optical absorption", "method": {"name": "r²SCAN+rVV10 by independent particles, moved to HSE06's gap, without excitons, local fields, phonons or spin–orbit coupling", "program": "dft", "known_error": "Our tests don't cover a spectrum that fails its checks."}, "notes": ["HSE06 can hold up moments and open a false gap in a compound that is really a metal, as many with one d electron or a mixed valence are.", "The remaining notes are on the crystal's structure and ground state.", "Without a U, the gap in r²SCAN+rVV10 of a compound with moments on an open d shell can be several times too narrow.", "r²SCAN+rVV10 can choose the wrong magnetic order, or give one to a crystal that really has none."], "caution": "Some of these results are doubtful; see the notes after them.", "structure": {"cell": {"a": 15.008, "c": 11.866}, "sites": [["V", "8e", 0.1983, 0.8017, 0], ["H", "8c", 0, 0, 0.1098], ["H", "16g", 0.0707, 0.6245, 0.8288], ["C", "8c", 0, 0, 0.201], ["C", "8c", 0, 0, 0.4381], ["C", "16g", 0.0402, 0.5689, 0.8721], ["C", "16g", 0.0422, 0.5677, 0.9893], ["C", "16g", 0.0924, 0.6391, 0.0481], ["O", "8f", 0.7594, 0.25, 0.125], ["O", "16g", 0.1044, 0.711, -0.0062], ["O", "16g", 0.12, 0.6232, 0.146]], "relaxed_in": "r²SCAN+rVV10", "starting_structure": "a measured one from the Crystallography Open Database"}, "values": {"refractive_index_at_589_nm": null, "onset_of_direct_absorption_at_1_per_μm_eV": null}, "ground_state": {"method": "r²SCAN+rVV10", "program": "dft", "energy_above_hull_meV_per_atom": 181, "magnetic_order": "ferromagnetic", "kind_of_order_is_decided_in_this_method": false}, "notes_on_the_results": {"notes": ["The unshifted direct gap is under 0.15 eV. The dipoles grow as one over that gap, and a shift doesn't shrink them, so the absorption near the edge can be far too high. So none of the figures in these notes is given as a value.", "Optical spectrum by independent particles, in the DFT code with r²SCAN+rVV10, without excitons, local fields, phonons or spin–orbit coupling. Every transition is moved up by 1.99 eV, which makes the least direct gap 2.12 eV, as in HSE06. That is also its band gap, to within 0.02 eV.", "The transition across r²SCAN+rVV10's least direct gap, at Γ, is weak: its Kane energy 2|p|²/m is 0.08 eV, as a mean over polarisations (0.00 across c and 0.24 along c). No transition at that point up to 3.0 eV higher has a mean Kane energy of 1 eV. But absorption is strong just above that gap, from transitions at other k-points, so this one doesn't describe the edge, which is given no Kane energy.", "Averaged over polarisations, absorption reaches 1 per μm (10⁴ cm⁻¹) at 2.12 eV, which is 0.01 eV above the band gap of 2.11 eV, and 10 per μm at 2.12 eV. At 589 nm (2.10 eV) there is none.", "Some polarisation reaches 1 per μm at 2.12 eV, and at 2.45 eV all of them do, a spread of 0.32 eV. By axis, it is first reached at 2.45 eV across c and 2.12 eV along c.", "Up to 9 eV, the mean ε₂, smoothed by 0.1 eV, has peaks of 1.9 at 2.7 eV, 3.0 at 5.9 eV, 3.4 at 6.5 eV and 2.5 at 7.2 eV.", "With the ions held, the mean permittivity is 3.73 in the static limit, for a long-wave index of 1.93 and a birefringence of 1.107. At 589 nm the mean refractive index is 3.69 (1.55 across c and 6.26 along c), with a birefringence of 4.710. The mean index doesn't rise from 656 nm to 486, where it is 3.00 and 0.96, so it has no Abbe number.", "Sunlight (AM1.5G) offers 12.2 mA/cm² above the band gap of 2.11 eV, of which a film 500 nm thick on a mirror, with no reflection at its front, absorbs 11.8. With only the radiative loss of a perfect absorber with that gap, the film's efficiency would be 19.7%.", "The shift exceeds the gap that it corrects, so the strength of the absorption near the edge is uncertain. In a magnet one shift for all transitions is crude, and those within an ion's own shell, which colour many such crystals, are missing.", "The remaining notes are on the crystal's structure and ground state.", "The magnetic order is undecided, since the lowest states are too close to rank with confidence."]}, "run_times": {"this_property": ["HSE06 single point with band energies (68 atoms, 2×2×2 k-mesh, bands at 1 k-point, spin-polarised): 71 s on 32 vCPUs (AMD EPYC).", "r²SCAN+rVV10 single point with independent-particle optics, 2 runs (68 atoms, 96 k-points, spin-polarised): 4.7 min (1 k-point for the optics, 101 empty bands) and 92 min (276 empty bands, k·p interpolation between the k-points) on 16 vCPUs (AMD EPYC).", "Together these used 26 vCPU-hours."]}}